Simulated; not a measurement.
{"reaction": "CoCp(CO)(OH2) → CoCp(CO) + H2O", "what": "Loss of OH2 from aqua(carbonyl)(cyclopentadienyl)cobalt as a neutral molecule, in the gas", "ligands": {"Cp": "cyclopentadienyl", "CO": "carbonyl", "OH2": "aqua"}, "about": "Each species is calculated as one uncharged molecule in vacuum, in its lowest form found, whatever its form in a real solid, liquid or vapour. Molecules are chosen to fill series, and some have never been made.", "series": ["Loss of OH2 from MCp(CO)(OH2) as a neutral molecule, in the gas", "Loss of L from CoCp(CO)L as a neutral molecule, in the gas"], "method": {"program": "The DFT code, in Gaussian basis sets, with all electrons and scalar relativity (X2C).", "structures": "Shapes, conformers and spins were searched with the learned potential OrbMol-v2. The lowest few of each spin were then relaxed in PBE0-D3(BJ), which also gave the harmonic vibrations. That used x2c-TZVPPall on C and H, and the energies' basis on other atoms.", "energies": "Single points on those structures, each with a search for lower electronic states, in x2c-TZVPPall (quadruple zeta from K on) with added diffuse functions, and with no counterpoise correction. Open shells are unrestricted, and so is a singlet where that lowers it. Each species has the spin that is lowest in ωB97M-V, which is the main method. ωB97M(2) is a double hybrid. Its second-order term can fail badly for a partly filled d shell, above all in the first row.", "CCSD(T)": "On restricted Hartree–Fock orbitals, in x2c-TZVPPall, plus MP2's change on going to x2c-QZVPPall with added diffuse functions. Hf to Hg instead have cc-pwCVTZ-PP and cc-pwCVQZ-PP, with core potentials. The valence is correlated, with any shells just under it, and the rest is frozen. It isn't extrapolated to a complete basis.", "thermal_terms": "An ideal gas at 1 bar, of rigid rotors with PBE0-D3(BJ)'s unscaled harmonic vibrations. The entropy of modes under about 100 cm⁻¹ is damped by Grimme's formula. Only one conformer counts, so entropies and free energies of floppy molecules are rough. All the methods share these terms, and the spin–orbit shift.", "charges_and_bond_orders": "Intrinsic charges and spin populations come from the DFT code's own form of intrinsic atomic orbitals, and bond orders are Wiberg–Mayer indices in similar orbitals.", "spin_orbit_coupling": "Only degenerate radicals' first-order lowering is counted, from their PBE0 orbitals, or for a free atom from the DFT code's built-in PBE atom."}, "check_against_measurements": "On 25 measured binding enthalpies of neutral ligands (mostly CO on transition metals, and amines and ethers on group 13), ωB97M-V is off by a mean of 13 kJ/mol (12%), and misses the marks that were set beforehand. Its changes between like molecules are 52% off, and 23 of the 27 clear ones have the right sign. The other methods' mean errors are PBE0-D3(BJ) 14% (a miss), r²SCAN-D4 17% (a miss), ωB97M(2) 27% (a miss), CCSD(T) 9.9% on 18. CCSD(T)'s leaves out 2 cases with a free Cu atom or opposed spins, withheld by a rule made after this check showed that such values can be far off.", "check_of_the_search": "Of 139 random reactions that were searched again, with 2.5 times the effort and other random starts, 0 of 263 species and 2 of 32 saddles came out over 4 kJ/mol lower. The largest fall in a barrier was 41 kJ/mol (13%). The reaction enthalpies moved by a mean of 0.1 kJ/mol (0.04%). That leaves out 1 whose repeat hadn't ended.", "doubts": ["Some of these results are doubtful; see the notes after them."], "products_less_reactants": {"enthalpy_at_298_K_kJ_per_mol": {"ωB97M-V": 29.3, "PBE0-D3(BJ)": 25.5, "r²SCAN-D4": 28.4, "ωB97M(2)": 23.5, "CCSD(T)": 26.4}, "agreement": "The 5 values agree on its sign. They span 6 kJ/mol, or 20% of ωB97M-V's.", "its_parts_kJ_per_mol": {"ωB97M-V electronic energy": 34.3, "spin–orbit shift": 0.0, "PBE0-D3(BJ) zero-point energy": -5.4, "heating to 298 K": 0.3}, "PBE0-D3(BJ)_entropy_at_298_K_J_per_mol_K": 115, "ωB97M-V_Gibbs_energy_at_1_bar_kJ_per_mol": {"298 K": -5, "500 K": -29, "700 K": -52}, "D3(BJ)_dispersion's_part_of_PBE0's_value_kJ_per_mol": 6.6}, "the_broken_bond_in_PBE0-D3(BJ)": {"ligand": "OH2", "distances_Å": {"Co–O": 2.246}, "bond_order": 0.15, "relaxed_force_constant_N_per_m": 30, "ligand's_intrinsic_charge_e": 0.06, "ligand's_Bader_charge_e": 0.02, "electronic_energy_to_part_the_unrelaxed_fragments_kJ_per_mol": 35, "their_relaxation_afterwards_kJ_per_mol": {"the rest": -4, "the ligand": 0}}, "ceilings_on_the_rate": {"method": "A rough ceiling, as no path was searched: the equilibrium constant, times the rate at which the two products would rejoin if every collision of hard spheres 5 Å across did so, and at most kT/h. A barrier to rejoining, a change of spin or the need to line up makes the real rate lower, perhaps by powers of ten. It's the forward rate alone, in the high-pressure limit, so a small molecule at a reactor's pressure can be far slower, and a surface far faster. The rates aren't checked against measurements, and an error of 10 kJ/mol changes one 8-fold at 300 °C. The methods share their entropies, whose error can be tenfold too, and isn't in the spread.", "200 °C": {"log10_of_the_rate_per_s": {"ωB97M-V": 12.8, "PBE0-D3(BJ)": 13.0, "r²SCAN-D4": 12.9, "ωB97M(2)": 13.0, "CCSD(T)": 13.0}, "spread_across_methods_in_powers_of_ten": 0.1, "at the cap that kT/h sets": ["PBE0-D3(BJ)", "ωB97M(2)", "CCSD(T)"], "in_ωB97M-V": {"set_by": "the products' parting", "ΔH_kJ_per_mol": 27, "log10_of_the_prefactor_of_exp(−ΔH/RT)_per_s": 15.8}}, "300 °C": "In every method it's at the cap that kT/h sets, 10^13.1 per s, so the energies don't limit it.", "400 °C": "In every method it's at the cap that kT/h sets, 10^13.1 per s, so the energies don't limit it."}, "species": [{"species": "CoCp(CO)(OH2)", "name": "aqua(carbonyl)(cyclopentadienyl)cobalt", "formula": "C6H7CoO2", "spin": "triplet", "⟨S²⟩_in_ωB97M-V": 2.048, "spins_tried": ["singlet", "triplet"], "electronic_energies_of_other_low_spins_over_this_one_kJ_per_mol": {"broken-symmetry singlet (a mixture of spins, with ⟨S²⟩ = 0.60 in ωB97M-V)": {"ωB97M-V": 37.1, "PBE0-D3(BJ)": 36.1, "r²SCAN-D4": 18.8, "ωB97M(2)": -29.1}}, "starts_relaxed": {"by the learned potential": 66, "by DFT, until clearly higher": 3}, "in_PBE0-D3(BJ)": {"bonds_to_the_centre": [{"ligand": "Cp", "count": 1, "binds": "by 5 of its 5 possible donor atoms", "distances_Å": {"Co–C": [2.159, 2.173, 2.197, 2.247, 2.252]}, "sum_of_those_bonds'_orders": 0.76, "ligand's_intrinsic_charge_e": -0.69}, {"ligand": "CO", "count": 1, "distances_Å": {"Co–C": 1.779}, "bond_order": 0.97, "relaxed_force_constant_N_per_m": 280, "ligand's_intrinsic_charge_e": -0.23}, {"ligand": "OH2", "count": 1, "distances_Å": {"Co–O": 2.246}, "bond_order": 0.15, "relaxed_force_constant_N_per_m": 30, "ligand's_intrinsic_charge_e": 0.06}], "angles_degrees": {"C–Co–Cp": [132], "C–Co–O": [101], "Cp–Co–O": [125]}, "centre's_charge_e": {"intrinsic": 0.86, "Bader": 0.79}, "centre's_intrinsic_spin_population": 1.93, "dipole_moment_D": 3.75, "highest_filled_level_eV": -5.29, "orbital_gap_eV": 4.25, "zero_point_energy_kJ_per_mol": 303.6, "entropy_at_298_K_J_per_mol_K": 439, "strongest_harmonic_infrared_bands_[cm⁻¹,km/mol]": [[316, 202], [795, 123], [1625, 84], [2088, 1082], [3939, 79]], "atoms_Å": "Co 0.000 0.000 0.000; C 0.110 -1.365 1.788; C -0.496 -2.069 0.721; C 0.416 -2.102 -0.358; C 1.607 -1.441 0.051; C 1.406 -0.976 1.377; H -0.338 -1.157 2.748; H -1.492 -2.484 0.719; H 0.253 -2.581 -1.312; H 2.512 -1.352 -0.530; H 2.126 -0.446 1.983; C -1.557 0.851 0.135; O -2.606 1.276 0.308; O 1.309 1.645 -0.791; H 1.044 2.515 -0.484; H 2.206 1.510 -0.478"}}, {"species": "CoCp(CO)", "name": "carbonyl(cyclopentadienyl)cobalt", "formula": "C6H5CoO", "spin": "triplet", "⟨S²⟩_in_ωB97M-V": 2.032, "spins_tried": ["singlet", "triplet"], "electronic_energies_of_other_low_spins_over_this_one_kJ_per_mol": {"broken-symmetry singlet (a mixture of spins, with ⟨S²⟩ = 0.99 in ωB97M-V)": {"ωB97M-V": 54.7, "PBE0-D3(BJ)": 51.3, "r²SCAN-D4": 46.6, "ωB97M(2)": 26.5}}, "starts_relaxed": {"by the learned potential": 46, "by DFT, until clearly higher": 2}, "in_PBE0-D3(BJ)": {"bonds_to_the_centre": [{"ligand": "Cp", "count": 1, "binds": "by 5 of its 5 possible donor atoms", "distances_Å": {"Co–C": [2.099, 2.143, 2.143, 2.21, 2.21]}, "sum_of_those_bonds'_orders": 0.86, "ligand's_intrinsic_charge_e": -0.66}, {"ligand": "CO", "count": 1, "distances_Å": {"Co–C": 1.77}, "bond_order": 0.97, "relaxed_force_constant_N_per_m": 302, "ligand's_intrinsic_charge_e": -0.18}], "angles_degrees": {"C–Co–Cp": [139]}, "centre's_charge_e": {"intrinsic": 0.84, "Bader": 0.7}, "centre's_intrinsic_spin_population": 1.93, "dipole_moment_D": 1.11, "highest_filled_level_eV": -6.14, "orbital_gap_eV": 4.41, "zero_point_energy_kJ_per_mol": 241.5, "entropy_at_298_K_J_per_mol_K": 366, "strongest_harmonic_infrared_bands_[cm⁻¹,km/mol]": [[529, 24], [806, 78], [815, 26], [1028, 41], [2118, 1135]], "atoms_Å": "Co 0.000 0.000 0.000; C -2.056 0.420 0.051; C -1.774 -0.519 1.085; C -1.314 -1.710 0.483; C -1.310 -1.521 -0.924; C -1.768 -0.213 -1.192; H -2.470 1.408 0.183; H -1.896 -0.351 2.144; H -1.008 -2.604 1.003; H -1.001 -2.246 -1.661; H -1.885 0.229 -2.170; C 1.683 -0.542 -0.069; O 2.734 -0.984 -0.126"}}, {"species": "H2O", "name": "water", "formula": "H2O", "smiles": "O", "spin": "singlet"}], "notes_on_the_results": {"doubts": ["The methods disagree on the spin of CoCp(CO)(OH2): the broken-symmetry singlet (a mixture of spins, with ⟨S²⟩ = 0.60 in ωB97M-V) is lower in ωB97M(2). Every value is for the triplet.", "CCSD(T) is unsure for CoCp(CO), whose T1 diagnostic is 0.040."]}, "run_times": ["search over shapes, conformers and spins, with the learned potential OrbMol-v2, 3 runs (3 to 16 atoms): 13 to 304 s each on 4 vCPUs (AMD EPYC).", "PBE0-D3(BJ) relaxations and vibrations, in the DFT code, 2 runs (13 to 16 atoms): 352 to 1,390 s each on 8 vCPUs (AMD EPYC).", "single points in four functionals, with PBE0's charges and bond orders, in the DFT code, 4 runs (13 to 16 atoms): 175 to 567 s each on 8 vCPUs (AMD EPYC).", "PBE0-D3(BJ) relaxations and vibrations, in the DFT code (3 atoms): 7 s on 4 vCPUs (AMD EPYC).", "single points in four functionals, with PBE0's charges and bond orders, in the DFT code (3 atoms): 13 s on 4 vCPUs (AMD EPYC).", "CCSD(T) in a triple-zeta basis, and MP2 in a quadruple-zeta one, in the DFT code, in which at least one calculation stopped for want of memory, 2 runs (13 to 16 atoms): 316 to 540 s each on 16 vCPUs (AMD EPYC).", "CCSD(T) in a triple-zeta basis, and MP2 in a quadruple-zeta one, in the DFT code, 2 runs (13 to 16 atoms): 749 to 3,741 s each on 32 vCPUs (AMD EPYC).", "CCSD(T) in a triple-zeta basis, and MP2 in a quadruple-zeta one, in the DFT code (3 atoms): 3 s on 4 vCPUs (AMD EPYC).", "PBE0-D3(BJ) single points of the two unrelaxed fragments, in the DFT code (13 atoms): 18 s on 4 vCPUs (AMD EPYC)."]}